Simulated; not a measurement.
{"formula": "RbC6O2Br4", "space_group": "P2_12_12_1", "property": "orbital make-up of the electronic states", "method": {"name": "r²SCAN, with Löwdin's projections of the states", "program": "our DFT code", "known_error": "In our tests on 61 crystals, our DFT code and VASP agreed within 0.05 eV on a centre and 1 point on a share nine times in ten, but another choice of orbitals often changes a share by 10 to 60% of itself, and typically moves a centre by 0.1 eV, or by 0.3 for an early metal's d and 0.7 for a metal's p."}, "notes": ["Our DFT code projects the states on free atoms' orbitals, made orthogonal by Löwdin's method, and our own script averages over energy, so counts and shares are approximate.", "A shell's centre is the mean energy of the middle 80% of its filled states, over all its element's atoms, and its marks are the means around their 10% and 90% points. Its count includes its share of the bonds, so a formally empty shell has one too.", "Energies are from the valence-band top, and states are counted down to −12 eV, or −17 for Rb 4p. A shell may have gaps between its marks, so its centre is a mean and needn't be a level. Weight in a distant band can pull a mark far out, and the centre too.", "The shares of the highest filled and the lowest empty state are means over any states that are degenerate with them. Those within 0.3 eV can differ, since a flatter band nearby can outweigh that state.", "The rest of the states lies in shells that aren't named, such as most elements' outer s, or in no orbital, as between the atoms. Most metals' empty p shells aren't projected on, so their neighbours' counts and shares take in part of that weight.", "These states are calculated without spin–orbit coupling, which would split Br 4p and Rb 4p.", "The remaining notes are on the crystal's structure and ground state.", "r²SCAN can choose the wrong magnetic order, or give one to a crystal that really has none."], "caution": "Some of these results are doubtful; see the notes after them.", "values": {"filled_shells": {"Rb 4p": {"electrons_per_atom": 6.0, "centre_eV": -10.27, "lower_mark_eV": -10.4, "upper_mark_eV": -10.0}, "C 2p": {"electrons_per_atom": 2.4, "centre_eV": -6.08, "lower_mark_eV": -10.2, "upper_mark_eV": -1.6}, "O 2p": {"electrons_per_atom": 4.7, "centre_eV": -4.02, "lower_mark_eV": -7.5, "upper_mark_eV": -1.5}, "Br 4p": {"electrons_per_atom": 5.0, "centre_eV": -3.53, "lower_mark_eV": -6.6, "upper_mark_eV": -1.9}}, "shares_within_0.3_eV_of_the_valence_band_top_percent": {"C 2p": 52, "O 2p": 36, "Br 4p": 10, "the rest": 2}, "shares_within_0.3_eV_of_the_conduction_band_bottom_percent": {"C 2p": 52, "O 2p": 37, "Br 4p": 7, "the rest": 3}, "shares_of_the_highest_filled_state_percent": {"C 2p": 52, "O 2p": 35, "Br 4p": 10, "the rest": 2}, "shares_of_the_lowest_empty_state_percent": {"C 2p": 52, "O 2p": 35, "Br 4p": 9, "the rest": 4}}, "structure": {"cell": {"a": 4.439, "b": 13.962, "c": 17.449}, "sites": [["Rb", "4a", 0.2394, 0.0916, 0.3631], ["C", "4a", 0.0938, 0.5467, 0.8321], ["C", "4a", 0.096, 0.5769, 0.9065], ["C", "4a", 0.0899, 0.5596, 0.4421], ["C", "4a", 0.0965, 0.5909, 0.3679], ["C", "4a", 0.2464, 0.4602, 0.8075], ["C", "4a", 0.2434, 0.4731, 0.4667], ["O", "4a", 0.2426, 0.4321, 0.7393], ["O", "4a", 0.2372, 0.4436, 0.5345], ["Br", "4a", 0.1022, 0.2038, 0.1634], ["Br", "4a", 0.1051, 0.1168, 0.7452], ["Br", "4a", 0.1176, 0.1269, 0.9806], ["Br", "4a", 0.1129, 0.1877, 0.5614]], "relaxed_in": "r²SCAN", "starting_structure": "a measured one from the Crystallography Open Database"}, "ground_state": {"method": "r²SCAN", "program": "our DFT code", "energy_above_hull_meV_per_atom": 343, "magnetic_order": "antiferromagnetic", "kind_of_order_is_decided_in_this_method": false}, "notes_on_the_results": {"notes": ["What a shell has below the lowest energy that is counted, as in the 2s bands of N, O and F, is left out, so its count can be short. That limit may run through a band here, so the marks and centres of C 2p may depend on it.", "The highest energy at which Rb 4p holds most of the states is −10.06 eV, and the next band begins 1.25 eV above that.", "The remaining notes are on the crystal's structure and ground state.", "The magnetic order is undecided, since the lowest states are too close to rank with confidence. Each spin is spread over several atoms or lies between them. The spin density's absolute value adds up to 1.12 μB per formula unit, and the moments within atomic spheres, without their signs, to 0.42. The state that counts as parallel spins has a net moment of 1.00 μB per formula unit.", "The gap depends on the order: in r²SCAN and on the same k-points, another state, with a net moment of 1.0 μB per formula unit, has a gap that is 0.10 eV narrower.", "Where a spin is spread over several atoms, as here, the gap in r²SCAN was typically about half of HSE06's in our tests."]}, "run_times": {"this_property": ["Our DFT code, r²SCAN single point with density of states (52 atoms, 63 k-points, 208-point k-mesh for the density of states, spin-polarised): 33 min on 16 vCPUs (Intel Xeon)."]}}